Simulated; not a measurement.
{"formula": "Rh2PdSn", "space_group": "I4/mmm", "property": "Mössbauer parameters", "of": {"nucleus": "119Sn"}, "method": {"name": "r²SCAN", "program": "dft", "known_error": "In our tests its isomer shifts missed 27 measured ones by 0.12 mm/s on average, and its splittings were typically a quarter off, and too large for tin(II)."}, "notes": ["The parameters are for atoms at rest. Velocities are for the γ ray of 23.87 keV. The splitting has the sign of eQVzz, for the excited level's tabulated quadrupole moment Q of −132 mb (Stone, IAEA, INDC(NDS)-0833, 2021).", "The hyperfine field rests on the calculated magnetic order, leaves out its orbital and dipolar parts, and isn't given as a value. At Sb in Pd₂MnSb it was 15% too large (Phys. Rev. C 13, OSTI 7362589).", "The isomer shift is against CaSnO₃ or SnO₂, from the density at the nucleus by a straight line that is fitted to the measured shifts of 27 sites. How well it ranks similar crystals hasn't been tested.", "Spin–orbit coupling is left out, which can move the gradients at and beside Sn. In our tests it moved some heavy elements' by next to nothing, and Bi's in Bi₂Se₃ by over half.", "The gradients are those of the magnetic state, whose order, uneven filling of the orbitals or slight distortion can give a site a gradient or an asymmetry that the structure's symmetry forbids."], "caution": "The crystal's structure or ground state is in some doubt; see the notes after the results.", "structure": {"cell": {"a": 4.118, "c": 7.277}, "sites": [["Rh", "4d", 0, 0.5, 0.25], ["Pd", "2a", 0, 0, 0], ["Sn", "2b", 0, 0, 0.5]], "relaxed_in": "r²SCAN", "starting_structure": "a calculated one from the Alexandria database"}, "values": {"sites": {"Sn": {"isomer_shift_mm_per_s": 1.39, "quadrupole_splitting_mm_per_s": 0.3, "Vzz_1e21_V_per_m2": -3.67, "asymmetry": 0, "Vzz_axis": "along c", "contact_hyperfine_field_T": null}}}, "ground_state": {"method": "r²SCAN", "program": "dft", "energy_above_hull_meV_per_atom": 68, "magnetic_order": "ferromagnetic", "kind_of_order_is_decided_in_this_method": false}, "notes_on_the_results": {"notes": ["At Sn the calculation gives a contact hyperfine field of −2.5 T, counted as positive along the crystal's net spin moment.", "By Löwdin's projections, Sn's valence shell holds 1.32 s and 2.67 p electrons, of which the p orbital along the axis of Vzz holds 0.91 electrons, and the two across it 0.88 each on average. These counts move charge from anions to cations, so they compare only between sites with like neighbours, and to about 0.03 electron. In our tests an imbalance of under 0.2 electron followed the gradient poorly. In a few test crystals an s electron was worth about +3.6 mm/s of shift, and a p electron −0.4.", "The remaining notes are on the crystal's structure and ground state.", "The magnetic order is undecided, since the lowest states are too close to rank with confidence. DFT often gives a metal weak moments that the real one lacks, so this one's may not be real."]}, "run_times": {"this_property": ["r²SCAN single point with electric field gradients, 2 runs (4 atoms, spin-polarised): 43 s (6,400 k-points) and 1.8 min (18,000 k-points) on 16 vCPUs (AMD EPYC).", "r²SCAN single point (4 atoms, 3,456 k-points, spin-polarised): 93 s on 4 vCPUs (AMD EPYC).", "Together these used 46 vCPU-minutes."]}}